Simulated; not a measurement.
{"formula": "NaPrTiO4", "space_group": "P4/nmm", "property": "surface energy and band edges", "of": {"face": "(1 0 0)", "termination": "NaPrTiO4, with NaPrTiO4 at 1.87 Å beneath it as cut"}, "method": {"name": "r²SCAN on a slab, with HSE06 for the band edges that are marked so", "program": "our DFT code", "known_error": "In our tests on ten faces, ionisation energies were on average 0.4 eV off in HSE06 and 0.8 in r²SCAN, and up to 1.1 and 1.7 too low (MgO), and seven faces' affinities 0.3 and 0.4 eV off on average, and up to 0.9 and 1.2; the surface energy is untested."}, "notes": ["The cut breaks 12.3 Na–O (2.64 to 3.00 Å), 12.3 Pr–O (2.51 to 2.69 Å) and 4.1 Ti–O (1.93 Å) bonds per nm², for the two new faces together.", "The band edges leave out the 4f levels of Pr, which may really lie in the gap and set the ionisation energy or the affinity.", "The slab is bare and stoichiometric. A learned potential (PET-OMat) chose its cut and starting positions, from which r²SCAN relaxed it, with its middle held. A reconstruction may have been missed.", "The remaining notes are on the crystal's structure and ground state.", "Pr is calculated as trivalent, with its 4f electrons held in the core, so their moment and levels are left out. Its PAW file is pslibrary's, regenerated with an added f projector that was set by agreement with VASP.", "Pr's filled 4f level can really lie above the anions' bands, and narrow the gap greatly.", "The gap in r²SCAN is usually too narrow, unless a real 4f level lies inside it."], "values": {"surface_energy_J_per_m2": 1.04, "ionisation_energy_eV": 5.14, "electron_affinity_eV": 2.11, "ionisation_energy_hse06_eV": 5.82, "electron_affinity_hse06_eV": 1.55, "gap_at_face_eV": 3.03, "tensile_surface_stress_averaged_over_directions_N_per_m": 0.7, "outer_atoms_move_out_from_slab_middle_A": {"Na": -0.28, "Pr": -0.23, "Ti": -0.05, "O": {"least": -0.43, "greatest": 0.27}}}, "structure": {"origin_choice": 2, "cell": {"a": 3.734, "c": 13.087}, "sites": [["Na", "2c", 0.25, 0.25, 0.0826], ["Pr", "2c", 0.25, 0.25, 0.3903], ["Ti", "2c", 0.25, 0.25, 0.7749], ["O", "2c", 0.25, 0.25, 0.5715], ["O", "2c", 0.25, 0.25, 0.9081], ["O", "4f", 0.75, 0.25, 0.262]], "relaxed_in": "r²SCAN", "starting_structure": "a calculated one from the Materials Project", "slab": {"atoms": 70, "thickness_A": 18.7, "surface_cell": {"a": 3.73, "b": 13.09, "gamma": 90.0}}}, "ground_state": {"method": "r²SCAN", "program": "our DFT code", "energy_above_hull_meV_per_atom": 0, "magnetic_order_without_4f_moments": "none"}, "run_times": {"this_property": ["The learned potential PET-OMat, first guess at the structure, which DFT may not use (14 atoms): 8 s on 4 vCPUs (AMD EPYC).", "The learned potential PET-OMat, screening and relaxations of candidate slabs, 3 runs (at most 128 atoms): from 91 s (1 face) to 5.5 min (12 faces) on 16 vCPUs (AMD EPYC), summing to 9.1 min.", "Our DFT code, r²SCAN relaxation in a fixed cell (14 atoms, 25 k-points, cell with vacuum, 5 steps): 12 s on 4 vCPUs (AMD EPYC).", "Our DFT code, r²SCAN relaxation in a fixed cell, 7 runs (cell with vacuum): from 10 s (28 atoms, 25 k-points, 2 steps) to 62 s (70 atoms, 10 k-points, 9 steps) on 16 vCPUs (AMD EPYC), summing to 4.2 min.", "Our DFT code, r²SCAN single point, 9 runs: from 8 s (14 atoms, 16 k-points, cell with vacuum) to 29 s (42 atoms, 4 k-points, cell with vacuum) on 4 vCPUs (AMD EPYC), summing to 2.6 min.", "Our DFT code, r²SCAN single point, 6 runs (12 k-points, cell with vacuum): from 17 s (42 atoms) to 60 s (70 atoms) on 16 vCPUs, summing to 3.1 min.", "Our DFT code, r²SCAN single point with band energies, 4 runs (cell with vacuum): from 12 s (28 atoms, 36 k-points, bands at 23 k-points) to 68 s (70 atoms, 12 k-points, bands at 21 k-points) on 16 vCPUs, summing to 3.2 min.", "Our DFT code, r²SCAN single point with band energies (14 atoms, 36 k-points, bands at 1 k-point): 6 s on 4 vCPUs (AMD EPYC).", "Our DFT code, HSE06 single point with band energies (14 atoms, 36 k-points, bands at 2 k-points): 43 s on 16 vCPUs (AMD EPYC).", "Our DFT code, HSE06 single point, 4 runs (cell with vacuum): from 36 s (14 atoms, 16 k-points) to 10 min (42 atoms, 4 k-points) on 16 vCPUs (AMD EPYC), summing to 22 min.", "Together these used 11 vCPU-hours.", "These runs were for 4 cuts of its faces together."]}}